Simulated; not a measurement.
{"formula": "Ag3NSeO3", "space_group": "R3c", "property": "point defect", "of": {"defect": "C on O's site"}, "method": {"name": "HSE06 supercell at one k-point, with the atoms held where r²SCAN left them after a search in PBEsol, and corrected for its size", "program": "VASP 6.6.1, with our DFT code for the band gap and the permittivities, and pydefect 0.10.1 for the correction", "known_error": "Only two deep acceptors' levels were checked, which were 0.06 and 0.13 eV deeper than measured."}, "notes": ["Charges from +2 to −2 were calculated, in a supercell of 64 atoms whose images lie 10.5 Å apart. There, at one mean-value k-point, away from Γ, VASP relaxed 21 defect structures with PBEsol, and then, with r²SCAN, the best at each charge that the defect held. A relaxation stops, often at its first step in the second functional, once it is predicted to gain under 4 meV more in the first or 8 meV in the second, and that gain is counted. One that runs out of steps may have up to 50 meV left. The size correction (after Kumagai and Oba) uses a static permittivity of 8.1 to 10.6 by axis.", "The remaining notes are on the crystal's structure and ground state.", "r²SCAN puts Cu's and Ag's filled d levels too high, so such a compound's gap is typically 0.8 to 1.5 eV too narrow, and can close."], "caution": "Some of these results are doubtful; see the notes after them.", "structure": {"cell": {"a": 8.462, "c": 11.555}, "sites": [["Ag", "18b", 0.0609, 0.2614, 0], ["N", "6a", 0, 0, 0.068], ["Se", "6a", 0, 0, 0.2174], ["O", "18b", 0.0733, 0.2086, 0.2726]], "relaxed_in": "r²SCAN", "starting_structure": "a measured one from the Crystallography Open Database"}, "values": {"host_band_gap_eV": 1.85, "stable_charges": [2, 1, 0], "transition_levels": [{"charges": "+2/+1", "above_valence_band_eV": 0.24, "below_conduction_band_eV": 1.62}, {"charges": "+1/0", "above_valence_band_eV": 0.88, "below_conduction_band_eV": 0.98}]}, "ground_state": {"method": "r²SCAN", "program": "our DFT code", "energy_above_hull_meV_per_atom": 327, "magnetic_order": "none"}, "notes_on_the_results": {"notes": ["VASP then ran HSE06 on three of the defect's structures and on the perfect cell, with the atoms held. Those are the states that were stable in r²SCAN or might become so, and the hybrid hasn't tested any other charge. The valence-band top is the perfect cell's highest level, moved by r²SCAN's step from its k-point to the true top, and the gap of 1.9 eV is HSE06's by our DFT code.", "As the Fermi level rises through the gap, the defect's charge goes from +2 to +1, then 0. (+2/+1) lies 0.24 eV above the valence-band top and 1.62 eV below the conduction-band bottom. (+1/0) lies 0.88 eV above the valence-band top and 0.98 eV below the conduction-band bottom. No negative state was found to be stable in the gap.", "Counting from the valence-band top, the study from r²SCAN's energies, in the same gap, has (+2/+1) at 0.51 eV; (+1/0) at 1.01 eV.", "At a charge of 0, it has 1 O at 1.19 Å and 1 Ag at 2.04 Å, where O had 1 Se at 1.68 Å and 1 Ag at 2.18 Å (of which 1 Se is now 2.19 Å away), and lies 2.0 Å off the site, and 2 Ag atoms have moved 0.8 to 0.9 Å off their sites. At a charge of +1, with one unpaired electron and 44% of the atoms' spin on one N and one Se, it has 1 O at 1.17 Å and 1 Ag at 2.03 Å, where O had 1 Se at 1.68 Å and 1 Ag at 2.18 Å (of which 1 Se is now 2.41 Å away), and lies 2.2 Å off the site, and 2 Ag atoms have moved 0.8 to 1.1 Å off their sites. At a charge of +2, it has 1 O at 1.15 Å and 1 Ag at 2.02 Å, where O had 1 Se at 1.68 Å and 1 Ag at 2.18 Å (of which 1 Se is now 2.72 Å away), and lies 2.6 Å off the site, and one Ag atom has moved 1.2 Å off its site.", "At a charge of +2, HSE06 leaves a force of 1.2 eV/Å, net of any in the perfect cell, on an atom, so that state might gain up to some tenths of an eV by relaxing.", "That near the valence-band top, and at so high a charge, (+2/+1) may not lie in the gap at all, given the error of the correction for the cell's size.", "At a charge of 0, +1 and +2 it has moved so far that it is really an interstitial beside a vacancy. Only the nearest neighbours are listed, so longer bonds may be left out."]}, "run_times": {"this_property": ["Our DFT code, r²SCAN single point (16 atoms, 50 k-points): 12 s on 4 vCPUs (AMD EPYC).", "Our DFT code, HSE06 single point (16 atoms, 80 k-points): 56 s on 16 vCPUs (AMD EPYC).", "Our DFT code, r²SCAN single point with band energies (16 atoms, 108 k-points, bands at 4 k-points): 10 s on 4 vCPUs (AMD EPYC).", "Our DFT code, r²SCAN DFPT Γ-point phonons, permittivity and Born charges with their ground state (16 atoms, 108 k-points, further k-points of its own for the field's response): 1.9 min on 16 vCPUs (AMD EPYC).", "pydefect, finite-size charge corrections, 21 runs: 2 to 4 s each on 4 vCPUs, summing to 55 s.", "Its runs, timed or not, include those on the perfect crystal, and the semilocal search for the defect's structures."]}}